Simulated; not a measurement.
{"formula": "K2BiCu3F12", "space_group": "C2/m", "property": "magnetic ordering temperature, exchange couplings and magnons", "method": {"name": "r²SCAN+U (U = 3 eV on Cu) fit to collinear orders' energies, with a classical Monte Carlo", "program": "The DFT code and UppASD 6.0.2", "known_error": "Our tests had too few crystals with such spins to give its error."}, "notes": ["The couplings are from the energies of collinear orders, with the relaxed crystal held. 13 runs were made, in cells of up to 72 atoms. The k-meshes have 12 to 25 points.", "The Curie–Weiss temperature is much rougher than an ordering temperature, and can have the wrong sign where couplings compete.", "With a U the couplings and magnons may still be too strong. Classical spins order too low, which can hide that in the temperature.", "An element's sites are numbered as they come in the structure.", "The values leave out spin–orbit coupling.", "The remaining notes are on the crystal's structure and ground state.", "In our tests on five chlorides and bromides, the gap in r²SCAN with a U was up to 1.5 eV too narrow. We have tested no fluoride, whose gap may be several eV too narrow.", "r²SCAN+U can choose the wrong magnetic order, or give one to a crystal that really has none.", "Where Cu is beyond divalent, the gap and the moments can be false: r²SCAN with a U gave both to LaCuO₃, whose films are paramagnetic metals (Wang et al., arXiv:2504.07369, 2025).", "With a U, an order of the d orbitals can distort a crystal far more than it really does."], "values": {"neel_temperature_K": null}, "structure": {"cell": {"a": 13.534, "b": 6.487, "c": 6.722, "beta": 118.98}, "sites": [["K", "4i", 0.3309, 0, 0.1089], ["Bi", "2a", 0, 0, 0], ["Cu", "2c", 0, 0, 0.5], ["Cu", "4f", 0.25, 0.25, 0.5], ["F", "4i", 0.1562, 0, 0.5962], ["F", "4i", 0.3279, 0, 0.5061], ["F", "8j", 0.0214, 0.1971, 0.7234], ["F", "8j", 0.1599, 0.2147, 0.1757]], "relaxed_in": "r²SCAN+U (U = 3 eV on Cu)", "starting_structure": "a calculated one from the Alexandria database"}, "ground_state": {"method": "r²SCAN+U", "program": "dft", "energy_above_hull_meV_per_atom": 32, "magnetic_order": "antiferromagnetic"}, "notes_on_the_results": {"notes": ["Without a U, this fit gave KCuF₃ five times its measured temperature, so with spins on Cu none of the figures below is given as a value.", "They are fitted to E = −Σ J e·e over pairs of unit vectors, so a positive J favours parallel spins. There are 7 couplings, out to 6.7 Å, which take in those of longer bonds. Of the couplings, 2 are too small to tell from none, and taken as none. The fit has no separate term for one bond within that reach, at 6.72 Å, so its coupling is either missing or taken in by others. The fit misses the energies by 0.01 meV per spin, where those energies span 7.7 meV per spin. The spins are Cu1 2.0 and Cu2 1.0 μB, by the orders' net moments.", "The chief couplings in meV, each with the first atom's number of such neighbours and how their spins lie: Cu2–Cu2 −0.33 (2 at 3.24 Å, parallel), +0.02 (2 at 6.49 Å, parallel); Cu1–Cu2 +2.33 (4 at 3.75 Å, parallel), −0.56 (4 at 6.10 Å, opposed); Cu1–Cu1 −0.05 (2 at 6.72 Å, opposed).", "All of one atom's couplings add up to: Cu1 +11.6, Cu2 +5.17 meV. In such a sum each counts as positive where it favours this order. In the model, parallel spins lie 1.5 meV per spin above this order, with the structure held.", "In the model this order is stable against every small turn, so no spiral, canting or other order lies lower.", "In a classical Monte Carlo (UppASD) it orders at 19 K, against 31 K in mean field. The Curie–Weiss temperature is +17 K for these classical spins.", "Magnons, by UppASD's linear spin-wave theory without anisotropy: their band is 21 meV wide, and long waves travel at 2.4 km/s in the fastest direction and 1.2 in the slowest.", "With the same couplings, quantum spins that all had one S would have mean-field and Curie–Weiss temperatures (S + 1)/S times as large as these classical ones. But the model's moments differ in size, and if the real spins do too, no such factor holds.", "The remaining notes are on the crystal's structure and ground state.", "The crystal's relaxation began in space group R-3m with 18 atoms in the primitive cell, and didn't keep that symmetry."]}, "run_times": {"this_property": ["r²SCAN+U single point, 13 runs (spin-polarised): from 14 s (36 atoms, 25 k-points) to 80 s (72 atoms, 12 k-points) on 16 vCPUs (Intel Xeon), summing to 9.7 min.", "UppASD, classical Heisenberg Monte Carlo temperature scan with the model's ground state and spin waves (6 spins and 26 couplings per cell, supercells of some thousands of spins): 21 s on 16 vCPUs (AMD EPYC).", "Together these used 2.7 vCPU-hours."]}}